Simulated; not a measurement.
{"formula": "CaMgGeO4", "space_group": "Pnma", "property": "vacancy", "of": {"defect": "Mg vacancy", "charge": 0}, "method": {"name": "r²SCAN supercell, relaxed in a fixed cell", "program": "dft", "known_error": "In 25 pure metals the vacancy's energy was 0.3 eV from the measured one on average and up to 1.1 eV off, and five vacancies other than O's in compounds with a gap were 0.2 to 1.1 eV too low; no alloy or metallic compound was checked, and of magnetic compounds only two oxides, whose O vacancies were 0.3 and 0.9 eV too high."}, "notes": ["It is in a supercell of 112 atoms that repeats every 11.9 Å.", "In the compound the chemical potential of Mg is at most its element's, and wherever it is lower, the vacancy costs less by as much.", "Only the neutral defect was calculated, though in a crystal with a gap a charged one may cost less.", "The remaining notes are on the crystal's structure and ground state.", "The gap in r²SCAN is typically 20 to 30% too narrow, by our tests."], "caution": "Some of these results are doubtful; see the notes after them.", "values": {"formation_energy_with_its_atom_put_in_its_element_eV": 9.85, "the_same_with_no_atom_moved_eV": 10.55, "element_as": "hcp Mg (space group P6_3/mmc)", "change_of_net_moment_muB": 2.0}, "structure": {"cell": {"a": 11.241, "b": 6.379, "c": 4.993}, "sites": [["Ca", "4c", 0.2255, 0.25, 0.488], ["Mg", "4a", 0, 0, 0], ["Ge", "4c", 0.42, 0.25, 0.9214], ["O", "4c", 0.0577, 0.25, 0.7559], ["O", "4c", 0.4209, 0.25, 0.2693], ["O", "8d", 0.1474, 0.5319, 0.2645]], "relaxed_in": "r²SCAN", "starting_structure": "a calculated one from the Materials Project"}, "ground_state": {"method": "r²SCAN", "program": "dft", "energy_above_hull_meV_per_atom": 0, "magnetic_order": "none"}, "notes_on_the_results": {"notes": ["Relaxing moves the nearest atoms: 6 O by 0.23 Å outwards on average.", "The crystal's gap in r²SCAN is 4.45 eV, and the vacancy leaves 2.0 empty states in it, about 0.5 eV above the valence band. Its filled levels lie up to about 0.2 eV above the valence band.", "Many real oxides, nitrides and halides trap a hole on one or two anions beside a cation's vacancy, and a functional without exact exchange tends to spread it. So such a vacancy's empty levels may lie much deeper in the gap, and nothing here shows that it is a shallow acceptor.", "A learned potential (PET-OMat) gave DFT its first guess, and found no other low minimum by pushing the atoms around this vacancy. Four further starting structures for DFT had a new bond between two of the vacancy's anions. Those gave no clearly lower form. Also relaxed: the same site from a starting structure with bonded anions, 0.32 eV higher (its largest move is O's 0.87 Å, its shortest new contact is O–O at 1.49 Å and its highest filled level lies about 0.5 eV above the valence band); the same site from a starting structure with bonded anions, 1.16 eV higher (its largest move is O's 1.24 Å, its shortest new contact is O–O at 1.56 Å and its highest filled level lies about 0.8 eV above the valence band); the same site from a starting structure with bonded anions, 1.24 eV higher (its largest move is O's 1.48 Å, its shortest new contact is O–O at 1.50 Å and its highest filled level lies about 0.7 eV above the valence band)."]}, "run_times": {"this_property": ["The learned potential PET-OMat, relaxations of a supercell with a vacancy (111 atoms, 1 defect position): 69 s on 16 vCPUs (Intel Xeon).", "r²SCAN relaxation in a fixed cell, 8 runs (4 k-points): from 30 s (112 atoms, 5 steps) to 2.1 min (111 atoms, spin-polarised, 9 steps) on 16 vCPUs (AMD EPYC), summing to 11 min.", "r²SCAN single point, 15 runs (111 atoms, spin-polarised): from 50 s (4 k-points) to 2.2 min (16 k-points) on 16 vCPUs, summing to 16 min.", "r²SCAN single point, 2 runs (28 atoms): 7 s (16 k-points) and 28 s (64 k-points) on 4 vCPUs.", "Together these used 7.5 vCPU-hours.", "Its runs, timed or not, include those on the perfect crystal, but not any shared ones behind its element's energy."]}}